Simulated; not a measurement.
{"formula": "Mg2ZnTe3", "space_group": "Cc", "property": "electric field gradients and quadrupole couplings", "method": {"name": "r²SCAN+rVV10", "program": "dft", "known_error": "In our tests on 74 crystals, 83 quadrupole couplings of various elements lay typically 10% from the measured ones, and within 25% four times in five, though small ones can be far off."}, "notes": ["The gradients are for atoms at rest. Vzz is the tensor's principal value of largest size. A coupling is the size of eQVzz/h, for the isotope's tabulated quadrupole moment Q (Stone, IAEA, INDC(NDS)-0833, 2021). A site's number counts its element's sites in the structure's order.", "Spin–orbit coupling is left out, which can move the gradients at and beside Te. In our tests it moved some heavy elements' by next to nothing, and Bi's in Bi₂Se₃ by over half.", "The remaining notes are on the crystal's structure and ground state.", "The gap in r²SCAN+rVV10 is typically 20 to 30% too narrow, by our tests.", "With spin–orbit coupling a gap in r²SCAN+rVV10 is usually too narrow, so it needn't be nearer the real one than the gap without."], "caution": "Some of these results are doubtful; see the notes after them.", "structure": {"cell": {"a": 7.737, "b": 13.444, "c": 7.714, "beta": 109.17}, "sites": [["Mg", "4a", 0, 0.0841, 0], ["Mg", "4a", 0.0006, 0.253, 0.5006], ["Zn", "4a", 0.0012, 0.4199, 0.0014], ["Te", "4a", 0.3633, 0.4159, 0.1189], ["Te", "4a", 0.3799, 0.2421, 0.6199], ["Te", "4a", 0.3824, 0.077, 0.1364]], "relaxed_in": "r²SCAN+rVV10", "starting_structure": "a calculated one from the Alexandria database"}, "values": {"sites": {"Mg1": {"Vzz_1e21_V_per_m2": 0.22, "asymmetry": 0.11, "isotope": "25Mg", "quadrupole_coupling_size_MHz": 1.08, "highest_NQR_line_MHz": 0.324}, "Mg2": {"Vzz_1e21_V_per_m2": -0.08, "asymmetry": 0.77, "isotope": "25Mg", "quadrupole_coupling_size_MHz": 0.386, "highest_NQR_line_MHz": 0.106}, "Zn": {"Vzz_1e21_V_per_m2": -0.35, "asymmetry": 0.21, "Vzz_axis": "at 24° to its shortest bond (to Te)", "isotope": "67Zn", "quadrupole_coupling_size_MHz": 1.02, "highest_NQR_line_MHz": 0.303}, "Te1": {"Vzz_1e21_V_per_m2": 10.6, "asymmetry": 0.21}, "Te2": {"Vzz_1e21_V_per_m2": 10.7, "asymmetry": 0.16}, "Te3": {"Vzz_1e21_V_per_m2": -10.6, "asymmetry": 0.97}}}, "ground_state": {"method": "r²SCAN+rVV10", "program": "dft", "energy_above_hull_meV_per_atom": 14, "magnetic_order": "none"}, "notes_on_the_results": {"notes": ["Where the asymmetry is near 1, Vzz's sign and axis say little."]}, "run_times": {"this_property": ["r²SCAN+rVV10 single point with electric field gradients (12 atoms, 5×5×5 k-mesh): 14 s on 16 vCPUs (AMD EPYC)."]}}